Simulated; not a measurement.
{"formula": "Ca2NiCu3Ga4", "space_group": "P-4m2", "property": "plasma frequency and Fermi velocity", "method": {"name": "r²SCAN", "program": "The DFT code and BoltzTraP2 26.3.1", "known_error": "In our tests on 28 metals, its plasma frequencies missed the measured ones by 13% in the median and were mostly too high, most of all in the magnets Fe and FeSn, at 1.7 and 2.6 times the measured."}, "notes": ["BoltzTraP2 interpolated the bands from 765 irreducible k-points. The sums over the Fermi surface are at 300 K, without spin–orbit coupling. The plasma frequency is Drude's, unscreened. All electrons are taken to have one mean free path λ, which isn't calculated. Correlations that make electrons heavier are left out."], "values": {"plasma_frequency_eV": 5.67, "rms_fermi_velocity_1e5_m_per_s": 6.87, "resistivity_times_mean_free_path_1e-16_ohm_m2": 11.1, "lowest_plasma_frequency_eV": 4.16, "highest_plasma_frequency_eV": 6.29, "resistivity_times_mean_free_path_along_best_axis_1e-16_ohm_m2": 8.86, "resistivity_times_mean_free_path_along_worst_axis_1e-16_ohm_m2": 21.9}, "structure": {"cell": {"a": 4.099, "c": 10.206}, "sites": [["Ca", "2g", 0, 0.5, 0.246], ["Ni", "1a", 0, 0, 0], ["Cu", "1b", 0.5, 0.5, 0], ["Cu", "2g", 0, 0.5, 0.6379], ["Ga", "1c", 0.5, 0.5, 0.5], ["Ga", "1d", 0, 0, 0.5], ["Ga", "2g", 0, 0.5, 0.8787]], "relaxed_in": "r²SCAN", "starting_structure": "a calculated one from the Alexandria database"}, "ground_state": {"method": "r²SCAN", "program": "dft", "energy_above_hull_meV_per_atom": 36, "magnetic_order": "none"}, "notes_on_the_results": {"notes": ["The plasma frequency is 6.29 eV in the ab plane and 4.16 along c, with a root mean square of 5.67. On their own k-mesh, these sums have 0.45 states per eV and atom at the Fermi level.", "The resistivity times λ is 8.86 × 10⁻¹⁶ Ω m² in the ab plane and 21.9 along c, with a harmonic mean of 11.1."]}, "run_times": {"this_property": ["r²SCAN single point with band energies (10 atoms, 256 k-points, bands at 56 k-points): 30 s on 4 vCPUs (AMD EPYC).", "r²SCAN single point with band energies, 6 runs (10 atoms, 256 k-points): from 17 s (bands at 135 k-points) to 39 s (bands at 765 k-points) on 16 vCPUs (AMD EPYC), summing to 2.7 min.", "BoltzTraP2, band interpolation and Boltzmann transport, 4 runs (10 atoms, 8 bands): from 7 s (56 irreducible k-points) to 10 s (765 irreducible k-points) on 4 vCPUs (AMD EPYC), summing to 36 s.", "Together these used 47 vCPU-minutes."]}}